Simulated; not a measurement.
{"formula": "LiCuAu2", "space_group": "P4/mmm", "property": "optical response and colour of a metal", "method": {"name": "r²SCAN", "program": "dft", "known_error": "In our tests on 21 metals, its reflectance near 633 nm missed the measured one by 4 percentage points in the median, but by 19 to 28 in copper, TiN and AuAl₂, and in an earlier test by 38 in VN."}, "notes": ["The spectrum is that of independent particles, without local fields or spin–orbit coupling. The free electrons' damping isn't calculated, but taken as 0.1 eV. The transitions between bands are smeared by 0.1 eV, and their lifetimes, which would smooth peaks and dips, are left out.", "A reflectance is a flat surface's at normal incidence, and the colour is that of its mirror reflection in daylight. They and ε are means over polarisations. The film is free-standing and has that mean ε, and the sunlight is AM1.5G. The sphere is far smaller than the wavelength, and a value for a range is a mean over photon energy.", "r²SCAN puts the filled d bands of Cu and Au too high, so any transitions from them begin too low, in a true metal by some tenths of an eV.", "The lowest plasmon is taken as the first energy at which ε₁ rises through zero with an ε₂ under 2, or under 5 if that zero is sharp."], "values": {"unscreened_plasma_energy_of_free_electrons_eV": 7.48, "least_unscreened_plasma_energy_over_polarisations_eV": 6.36, "polarisation_of_plasmon_and_onset": "across c", "lowest_plasmon_eV": null, "interband_onset_eV": null, "reflectance_percent": {"450 nm": 56, "550 nm": 63, "633 nm": 80, "650 nm": 82}, "permittivity_at_633_nm": {"ε1": -12, "ε2": 5.7}, "interband_ε2": {"0.5 eV": 104, "0.75 eV": 72, "1 eV": 22, "1.25 eV": 9.7, "1.5 eV": 5.4, "2 eV": 5.2, "3 eV": 7.9, "5 eV": 4.2}, "plasmonic_quality_−ε1/ε2_at_633_nm": 2.1, "colour_CIELAB": {"L*": 85, "a*": 9, "b*": 8, "C*": 12}, "sunlight_absorbed_by_an_opaque_piece_percent": 20, "daylight_through_a_10_nm_film_percent": 44, "width_of_hyperbolic_range_eV": 0.0, "absorption_of_a_small_sphere_in_water_um2_per_um3": {"400 to 700 nm": 25, "700 to 1350 nm": 1.4}, "mean_interband_ε2_from_800_to_2500_nm": 39}, "structure": {"cell": {"a": 4.108, "c": 3.439}, "sites": [["Li", "1a", 0, 0, 0], ["Cu", "1c", 0.5, 0.5, 0], ["Au", "2e", 0, 0.5, 0.5]], "relaxed_in": "r²SCAN", "starting_structure": "a calculated one from the Alexandria database"}, "ground_state": {"method": "r²SCAN", "program": "dft", "energy_above_hull_meV_per_atom": 0, "magnetic_order": "none"}, "notes_on_the_results": {"notes": ["The free electrons' plasma energy is 7.48 eV (8.0 across c and 6.4 along c). The plasmon is given for light polarised across c, where the crystal conducts best. That polarisation's ε₁ first rises through zero at 7.83 eV, but with an ε₂ of 2.2 that is too damped to count as a plasmon. With such a loss a zero counts only if its width is under a fifth of its energy, and this one's width is more than that energy. That polarisation has no plasmon up to 23 eV.", "Up to 8 eV, the mean ε₂ of the transitions between bands has a local peak of 9.1 at 2.7 eV. For light polarised across c, the ε₂ of the transitions between bands is already over 1 at 0.3 eV, the lowest energy that is looked at, so no onset is given.", "At 633 nm, by axis, ε is −14 + 4.8i across c and −9.6 + 7.6i along c. Depending on the polarisation, it reflects 85% across c and 71% along c, a contrast of 14 points.", "The absorption of a small sphere of it in water has no strong, clear peak between 0.5 and 5 eV, but rises to 102 μm² per μm³ by 5 eV. The sphere's plasmon needs ε₁ near −3.5 and a small ε₂."]}, "run_times": {"this_property": ["r²SCAN single point with independent-particle optics (4 atoms, 1,008 k-points, 252-point k-mesh for the optics, 51 bands, k·p interpolation between the k-points): 38 s on 4 vCPUs (Intel Xeon)."]}}